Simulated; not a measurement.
{"formula": "TlTaSBr4", "space_group": "C2", "property": "refractive index and optical absorption", "method": {"name": "r²SCAN+rVV10 by independent particles, moved to HSE06's gap, without excitons, local fields, phonons or spin–orbit coupling", "program": "dft", "known_error": "In our tests on 54 crystals with direct gaps over 1.2 eV, it missed the refractive index measured below the gap by 3% on average, while Abbe numbers were about a quarter too high, and absorption near the edge was often only half the measured."}, "notes": ["If p, d or f levels of Tl form a band edge, spin–orbit coupling mixes them, which can brighten a weak or forbidden transition, though not one that parity forbids, and can shrink the spread between polarisations.", "The onsets share the error of HSE06's gap. We have no test on such crystals, and in our tests on other compounds of early transition metals HSE06 was usually wider than the measured gap, mostly an edge of absorption, by 0.4 to 1.0 eV.", "In our tests on five halides of Tl or Pb, HSE06's gap with the coupling was 0.4 to 1.0 eV narrower than the measured one.", "Coordinates of k are in the reciprocal axes of the conventional cell.", "The remaining notes are on the crystal's structure and ground state.", "The gap of a halide in r²SCAN+rVV10 is typically 25 to 35% too narrow, by our tests."], "caution": "Some of these results are doubtful; see the notes after them.", "structure": {"cell": {"a": 12.101, "b": 4.971, "c": 7.24, "beta": 109.22}, "sites": [["Tl", "2a", 0, 0, 0], ["Ta", "2b", 0, 0.5608, 0.5], ["S", "2b", 0, -0.0022, 0.5], ["Br", "4c", 0.1477, 0.4814, 0.3267], ["Br", "4c", 0.1596, 0.4782, 0.8247]], "relaxed_in": "r²SCAN+rVV10", "starting_structure": "a calculated one, made by putting other elements into a structure from the Materials Project or the Crystallography Open Database and relaxing it with the learned potential PET-OMat"}, "values": {"refractive_index_at_long_wavelengths": 2.32, "electronic_permittivity": 5.4, "refractive_index_at_589_nm": 2.49, "refractive_index_at_589_nm_by_polarisation": {"perpendicular to the bc plane": 2.37, "along c": 2.48, "along b": 2.61}, "birefringence_at_long_wavelengths": 0.192, "birefringence_at_589_nm": 0.237, "abbe_number": 9.8, "onset_of_direct_absorption_at_1_per_μm_eV": 2.99, "onset_above_band_gap_eV": 0.16, "onset_of_direct_absorption_at_10_per_μm_eV": 3.56, "direct_absorption_at_589_nm_per_μm": 0, "efficiency_of_an_ideal_solar_cell_0.5_μm_thick_by_direct_absorption_percent": 4.2}, "ground_state": {"method": "r²SCAN+rVV10", "program": "dft", "energy_above_hull_meV_per_atom": 24, "magnetic_order": "none"}, "notes_on_the_results": {"notes": ["Every transition is moved up by 0.69 eV, which makes the least direct gap 2.95 eV, as in HSE06. The band gap in HSE06 is 2.83 eV, and without phonons nothing is absorbed between the two.", "The transition across r²SCAN+rVV10's least direct gap, at a point near k = (1, 0.4, 0), is weak: its Kane energy 2|p|²/m is 0.06 eV, as a mean over polarisations. The first transition at that point whose mean Kane energy is 1 eV or more lies 0.72 eV higher.", "Some polarisation reaches 1 per μm at 2.96 eV, and at 3.17 eV all of them do, a spread of 0.21 eV. The first polarisation lies at 43° from c and the last along b, 90° apart.", "Up to 10 eV, the mean ε₂, smoothed by 0.1 eV, has peaks of 11 at 4.1 eV and 7.4 at 6.8 eV.", "Sunlight (AM1.5G) offers 2.8 mA/cm² above the band gap of 2.83 eV, of which a film 500 nm thick on a mirror, with no reflection at its front, absorbs 1.8 by direct transitions. With only the radiative loss of a perfect absorber with that gap, a film's efficiency would be 4.2%.", "Spin–orbit coupling, which is left out, narrows the least direct gap by 0.07 eV, and may move the onsets by as much.", "The remaining notes are on the crystal's structure and ground state.", "The crystal's strongest bonds, judged by their lengths, formed layers before its relaxation, and now form a three-dimensional network."]}, "run_times": {"this_property": ["HSE06 single point with band energies (7 atoms, 50 k-points, bands at 7 k-points): 25 s on 16 vCPUs (Intel Xeon).", "r²SCAN+rVV10 single point with independent-particle optics (7 atoms, 100 k-points, 72 bands, k·p interpolation between the k-points): 46 s on 4 vCPUs (Intel Xeon).", "r²SCAN+rVV10 single point with independent-particle optics (7 atoms, 100 k-points, 1 k-point for the optics, 19 empty bands): 35 s on 4 vCPUs (Intel Xeon).", "Together these used 12 vCPU-minutes."]}}